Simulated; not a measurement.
{"formula": "CaNi2GeP", "space_group": "I4mm", "property": "plasma frequency and Fermi velocity", "method": {"name": "r²SCAN", "program": "The DFT code and BoltzTraP2 26.3.1", "known_error": "In our tests on 28 metals, its plasma frequencies missed the measured ones by 13% in the median and were mostly too high, most of all in the magnets Fe and FeSn, at 1.7 and 2.6 times the measured."}, "notes": ["BoltzTraP2 interpolated the bands from 264 irreducible k-points. The sums over the Fermi surface are at 300 K, without spin–orbit coupling. The plasma frequency is Drude's, unscreened. All electrons are taken to have one mean free path λ, which isn't calculated. Correlations that make electrons heavier are left out."], "values": {"plasma_frequency_eV": 4.7, "rms_fermi_velocity_1e5_m_per_s": 4.69, "resistivity_times_mean_free_path_1e-16_ohm_m2": 11.3, "lowest_plasma_frequency_eV": 4.48, "highest_plasma_frequency_eV": 5.09, "resistivity_times_mean_free_path_along_best_axis_1e-16_ohm_m2": 11.3, "resistivity_times_mean_free_path_along_worst_axis_1e-16_ohm_m2": 11.4}, "structure": {"cell": {"a": 3.965, "c": 9.684}, "sites": [["Ca", "2a", 0, 0, 0], ["Ni", "4b", 0, 0.5, 0.2408], ["Ge", "2a", 0, 0, 0.3714], ["P", "2a", 0, 0, 0.6308]], "relaxed_in": "r²SCAN", "starting_structure": "a calculated one, made by putting other elements into a structure from the Materials Project or the Crystallography Open Database and relaxing it with the learned potential PET-OMat"}, "ground_state": {"method": "r²SCAN", "program": "dft", "energy_above_hull_meV_per_atom": 0, "magnetic_order": "none"}, "notes_on_the_results": {"notes": ["The plasma frequency is 4.48 eV in the ab plane and 5.09 along c, with a root mean square of 4.70. On their own k-mesh, these sums have 0.58 states per eV and atom at the Fermi level.", "The resistivity times λ is 11.3 × 10⁻¹⁶ Ω m² in the ab plane and 11.4 along c, with a harmonic mean of 11.3."]}, "run_times": {"this_property": ["r²SCAN single point with band energies, 3 runs (5 atoms, 576 k-points): from 12 s (bands at 100 k-points) to 29 s (bands at 320 k-points) on 4 vCPUs (AMD EPYC), summing to 66 s.", "BoltzTraP2, band interpolation and Boltzmann transport, 2 runs (5 atoms, 4 bands): 6 s (100 irreducible k-points) and 7 s (264 irreducible k-points) on 4 vCPUs (Intel Xeon).", "Together these used 5.3 vCPU-minutes."]}}